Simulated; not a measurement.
{"formula": "Ca2NiGe", "space_group": "R3m", "property": "plasma frequency and Fermi velocity", "method": {"name": "r²SCAN+rVV10", "program": "The DFT code and BoltzTraP2 26.3.1", "known_error": "In our tests on 28 metals, its plasma frequencies missed the measured ones by 13% in the median and were mostly too high, most of all in the magnets Fe and FeSn, at 1.7 and 2.6 times the measured."}, "notes": ["BoltzTraP2 interpolated the bands from 564 irreducible k-points. The sums over the Fermi surface are at 300 K, without spin–orbit coupling. The plasma frequency is Drude's, unscreened. All electrons are taken to have one mean free path λ, which isn't calculated. Correlations that make electrons heavier are left out."], "structure": {"cell": {"a": 4.078, "c": 22.385}, "sites": [["Ca", "3a", 0, 0, 0], ["Ca", "3a", 0, 0, 0.1696], ["Ni", "3a", 0, 0, 0.4177], ["Ge", "3a", 0, 0, 0.7516]], "relaxed_in": "r²SCAN+rVV10", "starting_structure": "a calculated one from the Alexandria database"}, "values": {"plasma_frequency_eV": 3.61, "rms_fermi_velocity_1e5_m_per_s": 4.89, "resistivity_times_mean_free_path_1e-16_ohm_m2": 20.0, "lowest_plasma_frequency_eV": 2.45, "highest_plasma_frequency_eV": 4.07, "resistivity_times_mean_free_path_along_best_axis_1e-16_ohm_m2": 16.8, "resistivity_times_mean_free_path_along_worst_axis_1e-16_ohm_m2": 32.1}, "ground_state": {"method": "r²SCAN+rVV10", "program": "dft", "energy_above_hull_meV_per_atom": 92, "magnetic_order": "none"}, "notes_on_the_results": {"notes": ["The plasma frequency is 4.07 eV in the ab plane and 2.45 along c, with a root mean square of 3.61. On their own k-mesh, these sums have 0.56 states per eV and atom at the Fermi level.", "The resistivity times λ is 16.8 × 10⁻¹⁶ Ω m² in the ab plane and 32.1 along c, with a harmonic mean of 20.0."]}, "run_times": {"this_property": ["r²SCAN+rVV10 single point with band energies, 4 runs (4 atoms, 400 k-points): from 15 s (bands at 98 k-points) to 22 s (bands at 213 k-points) on 4 vCPUs (AMD EPYC), summing to 77 s.", "r²SCAN+rVV10 single point with band energies (4 atoms, 400 k-points, bands at 564 k-points): 11 s on 16 vCPUs (AMD EPYC).", "BoltzTraP2, band interpolation and Boltzmann transport, 3 runs (4 atoms, 4 bands): from 5 s (213 irreducible k-points) to 7 s (98 irreducible k-points) on 4 vCPUs (AMD EPYC), summing to 18 s.", "Together these used 9.3 vCPU-minutes."]}}